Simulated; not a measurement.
{"formula": "WMnRh2", "space_group": "P4/mmm", "property": "magnetocrystalline anisotropy and orbital moments", "method": {"name": "r²SCAN with spin–orbit coupling, in the projected form, by second variation, summed by tetrahedra", "program": "dft", "known_error": "On 20 ferromagnetic metals in our tests, given their measured structures and orders, it had the measured easy direction for 16 and the anisotropy constant within a factor of two for 10, but another order can reverse its sign. r²SCAN has no unique form for spins that can tilt. On 60 random magnets with small cells, in the DFT code but with smearing, older PAW data and coarser k-meshes, the spin–orbit part in its multicollinear form, which we trust less, differed from the projected form's by a median of 21%, and had the other sign for 6. In the projected form, second variation came within 10% of self-consistent runs for 56 of the 58 of those that had both."}, "notes": ["The anisotropy field is 2K/M, the magnetic hardness is √(K/μ₀M²), and the bound on the energy product is for a coercivity as large as that field.", "With so heavy an element, second variation can be a third off a self-consistent result.", "The anisotropy is for 0 K, and includes the dipolar energy. We haven't tested the orbital moments against measurements.", "The remaining notes are on the crystal's structure and ground state.", "r²SCAN can give a metal moments that are too large, or that the real one lacks, and can choose the wrong order."], "structure": {"cell": {"a": 3.879, "c": 3.735}, "sites": [["W", "1a", 0, 0, 0], ["Mn", "1c", 0.5, 0.5, 0], ["Rh", "2e", 0, 0.5, 0.5]], "relaxed_in": "r²SCAN", "starting_structure": "a calculated one from the Alexandria database"}, "values": {"anisotropy_constant_MJ_per_m3": 2.4, "anisotropy_energy_meV_per_magnetic_atom": 0.84, "easy_axis": "c", "direction_is_clear_of_the_k_point_error": true, "anisotropy_field_T": 11, "magnetic_hardness_parameter": 3.24, "bound_on_the_energy_product_kJ_per_m3": 57, "spin_magnetisation_T": 0.54, "orbital_moments_μB": {"spins along c": {"W": -0.079, "Mn": 0.006, "Rh": -0.013}, "spins along a": {"W": -0.055, "Mn": 0.009, "Rh": -0.006}}}, "ground_state": {"method": "r²SCAN", "program": "dft", "energy_above_hull_meV_per_atom": 131, "magnetic_order": "ferrimagnetic"}, "notes_on_the_results": {"notes": ["Spin–orbit coupling is added to the collinear state by second variation. In r²SCAN the spin moments within atomic spheres are W −0.71, Mn 3.37, Rh 0.06 μB. The magnetic atoms are taken to be those of Mn.", "The easy axis is c. Spins at right angles to it, along a, cost 0.84 meV per magnetic atom more, so K = 2.40 MJ/m³, to within about 0.19 from the k-points and how they are summed.", "In meV per magnetic atom, the energy along a less that along c is made of +0.68 from spin–orbit coupling in second variation with smearing, +0.12 from removing the smearing and +0.04 from the dipolar fields between the atoms (without a sample's shape). Half the change in each element's spin–orbit energy is W +1.43, Mn −0.28, Rh −0.16. That splits what two elements cause together equally between them, and would add up to the first part if second order were exact. Here the shares add up to +0.99, which is far from it, so they are at best a rough guide to which element causes the anisotropy.", "Orbital moments are means over a site's atoms, projected on orthogonalised (Löwdin) atomic orbitals, in second variation, and positive where parallel to the atom's spin.", "The dipolar part is summed over the spin density of the run without spin–orbit coupling. It leaves out each atom's field on itself, taking an atom to be all the points that lie nearest to it. With touching spheres as the atoms, it would be +0.05 meV per magnetic atom, in place of +0.04.", "In its projected form, r²SCAN sees the spin density only along the direction that is being tested, so a tilt of the spins away from that direction has no exchange field.", "The finest k-mesh has 18,522 points. The directions' energies are summed on it by tetrahedra, which have no smearing but converge more slowly with the k-mesh. The density, the spin and orbital moments and the elements' shares have a Gaussian smearing of 0.1 eV. The PAW data and the cutoff, of 528 eV, are the defaults of the DFT code."]}, "run_times": {"this_property": ["r²SCAN single point (4 atoms, 686 k-points, spin-polarised): 9 s on 4 vCPUs (Intel Xeon).", "NumPy and SciPy, dipolar sum over the spin density: 1 s on 4 vCPUs (Intel Xeon).", "r²SCAN single point with force-theorem magnetic anisotropy, continued from the converged state, 2 runs (4 atoms, 686 k-points, spin-polarised): 73 s (5,488-point k-mesh for the non-self-consistent bands) and 2.5 min (18,522-point k-mesh for the non-self-consistent bands) on 4 vCPUs (Intel Xeon).", "Together these used 15 vCPU-minutes."]}}